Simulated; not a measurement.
{"guest": "Ru", "face": "CsCl-type RuSi(110)", "about": "Ru in place of Si, from the face inwards. That bears on whether it gathers at the face of a growing film of RuSi, or is buried in it. The face was cut from the crystal with a = 2.93 Å, with Ru and Si outermost.", "method": "Plane-wave PAW DFT in VASP 6.6.1, with its usual datasets at 450 eV. rev-vdW-DF2 made the structures, from the proposals of the learned potential PET-MAD. RPBE, BEEF-vdW and r²SCAN+rVV10 are single points on those, with all lengths scaled to each one's own lattice. The face is an ideal one, in a small cell with no other defect, and energies are electronic unless they say otherwise. The slab is Ru36Si36, 10.4 Å thick with its lowest 24 atoms held, in a cell of 0.73 nm² by 23.9 Å. Its k-mesh is 3×3 for structures and 4×4 shifted for energies, which are extrapolated from a Gaussian smearing of 0.2 eV, and have a dipole correction. The slab's runs have no spin, and each state was tested for a magnet from one start in rev-vdW-DF2. Against rev-vdW-DF2's, lengths are +0.6% in RPBE, +0.3% in BEEF-vdW, -0.6% in r²SCAN+rVV10. The guest is counted from solid Ru, and the atom that it replaces from solid Si, which needn't be in equilibrium with this compound.", "search": "One Si atom was replaced in each of 3 of its planes. At each site, PET-MAD relaxed 32 starts up to 1.5 Å off the site, and DFT the lowest one or two that stayed within 2.4 Å of it and left the other atoms on theirs. Any structure in which whole planes of the film had slid was set aside, even if lower, since these values are for the unfaulted film. The guest may be lower between the atoms, on top of the face, or where a neighbour has filled the site, none of which is sought here, and nor is any barrier.", "known_errors": ["Our check against measurements, mostly quoted ones, had only lone atoms in pure metals, with no halogen and only two on a lattice site. It added the interstitials' zero-point energies. For the deepest H's energy against the enthalpy of solution in the bulk, in 14 cases (H), rev-vdW-DF2 was off by a mean 0.11 eV (24% of their mean size), and by 21% in the changes between them, which met our mark. The first figure is 42% in RPBE, 52% in BEEF-vdW and 23% in r²SCAN+rVV10. For the face's state against the deepest, beside the enthalpy of segregation, in 15 cases (C, S, Si and H), rev-vdW-DF2 was off by a mean 0.29 eV (23% of their mean size), and by 56% in the changes between them, which missed our mark. The first figure is 25% in RPBE, 25% in BEEF-vdW and 30% in r²SCAN+rVV10. Those on a lattice site were off by 0.70 eV (50%) and 0.75 eV (79%), against measurements that we had marked beforehand as weak.", "In random samples, the differences between a case's states and tops moved by a mean 0.01 eV (1% of their mean size) and at most 0.10 eV, in 174 cases, with two more k-points each way in rev-vdW-DF2. Lone atoms' formation energies then moved by a mean 0.01 eV (1% of their mean size) and at most 0.14 eV, in 171 cases. The Bader charges' grid wasn't tested.", "Our DFT code, a second code with its own datasets, differed on the energies between states and tops by a mean 0.02 eV (1% of their mean size) and at most 0.14 eV, in 122 cases, and in r²SCAN+rVV10 by a mean 0.02 eV (1% of their mean size) and at most 0.15 eV, in 122 cases. It didn't repeat the formation energies.", "On lattice sites, a larger slab moved those differences in rev-vdW-DF2 by a mean 0.11 eV (13% of their mean size) and at most 0.53 eV, in 18 cases, and the formation energies by a mean 0.09 eV (5% of their mean size) and at most 0.59 eV, in 20 cases.", "Between the atoms, a larger slab moved those differences in rev-vdW-DF2 by a mean 0.08 eV (4% of their mean size) and at most 0.37 eV, in 9 cases, and the formation energies by a mean 0.05 eV (4% of their mean size) and at most 0.20 eV, in 9 cases.", "With three times the starts, on the same potential, 1 of 119 states and 1 of 15 tops were new or over 0.05 eV lower."], "sites": [{"site_under_the_outermost_atoms_Å": 0.0, "the_guest_lies": "in the site", "formation_energy_eV": {"rev-vdW-DF2": 2.49, "RPBE": 2.3, "BEEF-vdW": 2.28, "r²SCAN+rVV10": 2.61, "range": "0.33 eV, 14% of their mean size", "signs": "agree"}, "energy_over_that_at_4.2_Å_eV": {"rev-vdW-DF2": -0.42, "RPBE": -0.56, "BEEF-vdW": -0.55, "r²SCAN+rVV10": -0.48, "range": "0.14 eV, 28% of their mean size", "signs": "agree"}, "in_rev-vdW-DF2": {"move_off_the_site_Å": 0.07, "height_over_the_clean_face's_outermost_atoms_Å": 0.07, "nearest_neighbours_Å": {"Si": [2.63, 2.63, 3.01, 3.01], "Ru": [2.65, 2.65, 2.66, 2.66, 2.66, 2.66]}, "bader_charge_e": -0.06, "largest_move_of_a_film_atom_Å": 0.31, "it_and_its_neighbours_Å": "Ru 0.00 0.00 0.07; Si 0.91 -2.47 0.09; Si -0.91 2.47 0.09; Ru -1.56 -2.13 -0.18; Ru 1.55 2.13 -0.18; Ru 2.57 -0.63 -0.18; Ru -2.57 0.64 -0.18; Ru 0.50 -1.36 -2.16; Ru -0.50 1.37 -2.16; Si 1.97 0.70 -2.10; Si -1.97 -0.70 -2.10"}}, {"site_under_the_outermost_atoms_Å": 2.1, "the_guest_lies": "in the site", "formation_energy_eV": {"rev-vdW-DF2": 2.57, "RPBE": 2.51, "BEEF-vdW": 2.51, "r²SCAN+rVV10": 2.78, "range": "0.27 eV, 10% of their mean size", "signs": "agree"}, "energy_over_that_at_4.2_Å_eV": {"rev-vdW-DF2": -0.33, "RPBE": -0.34, "BEEF-vdW": -0.32, "r²SCAN+rVV10": -0.31, "range": "0.03 eV, 9% of their mean size", "signs": "agree"}, "in_rev-vdW-DF2": {"move_off_the_site_Å": 0.06, "height_over_the_clean_face's_outermost_atoms_Å": -2.04, "nearest_neighbours_Å": {"Ru": [2.51, 2.51, 2.59, 2.59, 2.59, 2.59, 2.68, 2.68], "Si": [2.8, 2.8, 2.9, 2.9, 2.94, 2.94]}, "bader_charge_e": 0.04, "largest_move_of_a_film_atom_Å": 0.14, "it_and_its_neighbours_Å": "Ru 0.00 0.00 -2.04; Ru -0.53 1.48 -0.08; Ru 0.53 -1.48 -0.08; Ru -1.47 -2.12 -2.21; Ru 1.47 2.12 -2.21; Ru -2.48 0.72 -2.20; Ru 2.48 -0.72 -2.20; Ru 0.50 -1.40 -4.27; Ru -0.50 1.40 -4.27; Si -1.89 -0.66 -0.09; Si 1.89 0.66 -0.09; Si 0.97 -2.73 -2.12; Si -0.97 2.73 -2.12; Si 1.91 0.67 -4.17; Si -1.91 -0.67 -4.17"}}, {"site_under_the_outermost_atoms_Å": 4.2, "the_guest_lies": "in the site", "formation_energy_eV": {"rev-vdW-DF2": 2.91, "RPBE": 2.86, "BEEF-vdW": 2.83, "r²SCAN+rVV10": 3.09, "range": "0.26 eV, 9% of their mean size", "signs": "agree"}, "in_rev-vdW-DF2": {"move_off_the_site_Å": 0.01, "height_over_the_clean_face's_outermost_atoms_Å": -4.2, "nearest_neighbours_Å": {"Ru": [2.55, 2.55, 2.59, 2.59, 2.59, 2.59, 2.61, 2.61], "Si": [2.89, 2.89, 2.89, 2.89, 2.92, 2.92]}, "bader_charge_e": 0.0, "largest_move_of_a_film_atom_Å": 0.08, "it_and_its_neighbours_Å": "Ru 0.00 0.00 -4.20; Ru -0.50 1.42 -2.14; Ru 0.50 -1.42 -2.14; Ru 2.49 -0.70 -4.23; Ru -2.49 0.71 -4.23; Ru -1.50 -2.11 -4.23; Ru 1.50 2.11 -4.23; Ru 0.50 -1.41 -6.34; Ru -0.49 1.41 -6.34; Si -1.92 -0.67 -6.25; Si 1.92 0.67 -6.25; Si -0.96 2.73 -4.20; Si 0.96 -2.73 -4.20; Si -1.92 -0.68 -2.11; Si 1.92 0.68 -2.11"}}], "run_times": ["rev-vdW-DF2 single points on a crystal at several volumes in VASP, 3 runs (2 atoms): 370 to 395 s each on 16 vCPUs (AMD EPYC).", "RPBE single points on a crystal at several volumes in VASP, 3 runs (2 atoms): 23 to 45 s each on 16 vCPUs (AMD EPYC).", "BEEF-vdW single points on a crystal at several volumes in VASP, 3 runs (2 atoms): 384 to 431 s each on 16 vCPUs (AMD EPYC).", "r²SCAN+rVV10 single points on a crystal at several volumes in VASP, 3 runs (2 atoms): 89 to 367 s each on 16 vCPUs (AMD EPYC).", "a search with the learned potential PET-MAD, 4 runs (72 atoms): 55 to 69 s each on 16 vCPUs (AMD EPYC, Intel Xeon).", "rev-vdW-DF2 relaxation of a slab in VASP, with the learned potential PET-MAD choosing the steps, 5 runs (72 atoms): 981 to 1,611 s each on 16 vCPUs (AMD EPYC, Intel Xeon).", "rev-vdW-DF2 single point on a slab in VASP, with Bader's charges by critic2, 4 runs (72 atoms): 494 to 724 s each on 16 vCPUs (AMD EPYC).", "RPBE, BEEF-vdW and r²SCAN+rVV10 single points on a slab in VASP, 4 runs (72 atoms): 2,927 to 3,606 s each on 16 vCPUs (AMD EPYC, Intel Xeon).", "rev-vdW-DF2 test for spin in VASP, 4 runs (72 atoms): 2,019 to 4,299 s each on 16 vCPUs (AMD EPYC)."]}